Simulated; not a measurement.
{"formula": "V6RuIr5", "space_group": "P2/m", "property": "altermagnetism and spin splitting", "method": {"name": "r²SCAN", "program": "dft", "known_error": "Its classing of a given order agreed with a second analysis for all 137 antiferromagnets in our tests, so it is as sure as the calculated order and structure."}, "notes": ["The values leave out spin–orbit coupling.", "The remaining notes are on the crystal's structure and ground state.", "r²SCAN can give a metal moments that are too large, or that the real one lacks, and can choose the wrong order."], "structure": {"cell": {"a": 4.525, "b": 5.533, "c": 6.599, "beta": 95.01}, "sites": [["V", "2i", 0, 0.2534, 0], ["V", "4o", 0.3421, 0.2458, 0.6659], ["Ru", "1d", 0.5, 0, 0], ["Ir", "1e", 0.5, 0.5, 0], ["Ir", "2m", 0.1556, 0, 0.3295], ["Ir", "2n", 0.1647, 0.5, 0.3339]], "relaxed_in": "r²SCAN", "starting_structure": "a calculated one from the Alexandria database"}, "values": {"is_altermagnet": false, "largest_spin_moment_within_a_sphere_μB": 0.86, "best_other_order_less_best_altermagnet_meV_per_magnetic_atom": -17}, "ground_state": {"method": "r²SCAN", "program": "dft", "energy_above_hull_meV_per_atom": 60, "magnetic_order": "antiferromagnetic"}, "notes_on_the_results": {"notes": ["In the calculated order, spins are parallel out to 2.73 Å, and opposed in half of the V1–V2 pairs at 2.80 Å and in all of the V1–V1 pairs at 2.80 Å. An element's sites are numbered as they come in the structure. The real crystal's pattern can be another.", "It isn't an altermagnet, since a translation takes one spin's atoms to the other's, which makes the two spins' bands the same at every k-point. Of the orders that were searched, the best altermagnet lies 17 meV per V higher. That compares the best order of each sort on the structure and k-points of the search's rougher runs, and so leaves out what each gains by relaxing."]}}